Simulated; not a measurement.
{"formula": "CBr3F", "space_group": "Pnma", "property": "Bader charges", "method": {"name": "r²SCAN+rVV10, with Bader's analysis of the density", "program": "our DFT code", "known_error": "In our tests on over 100 crystals, our DFT code's and VASP's mean charges of an element differed by 0.01 e in the median, and by about 0.3 e at most, in perchlorates, where our DFT code's match a calculation with all the electrons."}, "notes": ["A Bader charge is not an oxidation state: in a salt it's usually smaller, and in an alloy it also counts how the atoms share the space.", "Our own script averages the atoms' charges, and gives any maximum of the density on a bond between two like atoms of a non-metal or metalloid to those atoms.", "The remaining notes are on the crystal's structure and ground state.", "In a crystal of molecules, the gap in r²SCAN+rVV10 was typically 35 to 45% narrower than by G₀W₀ in our tests."], "values": {"mean_charges_e": {"C": 0.66, "Br": 0.0, "F": -0.68}, "mean_basin_volumes_Å3": {"C": 6.4, "Br": 35.2, "F": 14.2}}, "structure": {"cell": {"a": 8.381, "b": 9.61, "c": 6.27}, "sites": [["C", "4c", 0.065, 0.25, 0.1058], ["Br", "4c", 0.2094, 0.25, 0.8631], ["Br", "8d", 0.0946, 0.0831, 0.2756], ["F", "4c", 0.4156, 0.25, 0.4695]], "relaxed_in": "r²SCAN+rVV10", "starting_structure": "a calculated one from the Materials Project"}, "ground_state": {"method": "r²SCAN+rVV10", "program": "our DFT code", "energy_above_hull_meV_per_atom": 198, "magnetic_order": "none"}, "run_times": {"this_property": ["Our DFT code, r²SCAN+rVV10 single point with Bader charges (20 atoms, 72 k-points): 17 s on 16 vCPUs (Intel Xeon)."]}}